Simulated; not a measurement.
{"formula": "Li2NiCr3O8", "space_group": "R-3m", "property": "relaxed structure and formation energy", "method": {"name": "r²SCAN+U (U = 2.4 eV on Ni and 1 eV on Cr)", "program": "dft", "known_error": "On oxides and halides with a U in our tests, it missed measured formation enthalpies by 0.03 eV per atom and volumes by 1% on average. Its competing phases and elements may have used any of our builds. Put on one zero, their energies agreed within 0.13 meV per atom in nine of ten, but about one magnetic run in fifty ended in another state."}, "notes": ["A learned potential took the relaxation's first steps, and DFT finished it. No distortion of lower symmetry was looked for, except any that an order of spins or orbitals brings, so the crystal may be unstable against one.", "The hull is built from a list of measured and predicted phases of these elements, in the same method. Most of those were relaxed by a learned potential and then loosely by DFT, which in a few left the potential's cell as it was.", "The energies of the metals with a U, and of O₂, F₂ and Cl₂, each have a shift that is fitted to measured formation enthalpies.", "A label such as O1 counts that element's sites, in the structure's order.", "The formation energy is relative to bcc Li, Ni's fitted energy, Cr's fitted energy and O₂'s fitted energy.", "r²SCAN+U can choose the wrong magnetic order, or give one to a crystal that really has none."], "caution": "Some of these results are doubtful; see the notes after them.", "values": {"formation_energy_eV_per_atom": -2.006, "energy_above_hull_meV_per_atom": 59, "band_gap_eV": 0.0, "states_at_fermi_level_per_eV_per_atom": 0.06, "unenhanced_sommerfeld_coefficient_mJ_per_K2_per_mol_of_atoms": 0.15, "density_g_per_cm3": 4.29, "volume_Å3_per_atom": 9.85, "magnetic_order": "ferromagnetic", "kind_of_order_is_decided_in_this_method": true, "net_moment_μB_per_formula_unit": 8.0, "dimensions_of_bonding": 3, "is_polar": false, "nearest_neighbours_Å": {"Cr–O": 1.91, "Li–O": 1.92, "Ni–O": 2.02}, "neighbours": {"Li": "4 O (1 at 1.92 and 3 at 1.98 Å) [LiO₄ tetrahedron, angles 106 to 113°]", "Ni": "6 O at 2.02 Å [NiO₆ octahedron, angles 81 to 99°]", "Cr": "6 O (4 at 1.91 and 2 at 1.97 Å) [CrO₆ octahedron, angles 83 to 97°]", "O1": "1 Li at 1.92 Å and 3 Cr at 1.97 Å", "O2": "2 Cr at 1.91 Å, 1 Li at 1.98 Å and 1 Ni at 2.02 Å"}, "shortest_distances_of_other_pairs_Å": {"Cr–Cr": 2.89, "Ni–Cr": 2.91, "Li–Ni": 3.39, "Li–Cr": 3.4, "Li–Li": 3.54}, "lowest_mixture_of_other_formulas": [{"formula": "Li2CrO4", "space_group": "R-3", "share_of_atoms": 0.5, "formation_energy_eV_per_atom": -2.08, "structure_is_from": "the Materials Project"}, {"formula": "Cr2O3", "space_group": "R-3c", "share_of_atoms": 0.357, "formation_energy_eV_per_atom": -2.375, "structure_is_from": "the Materials Project"}, {"formula": "NiO", "space_group": "Fm-3m", "share_of_atoms": 0.143, "formation_energy_eV_per_atom": -1.234, "structure_is_from": "the Materials Project"}], "energy_above_that_mixture_meV_per_atom": 59}, "structure": {"cell": {"a": 5.784, "c": 14.281}, "sites": [["Li", "6c", 0, 0, 0.3741], ["Ni", "3a", 0, 0, 0], ["Cr", "9d", 0.5, 0, 0.5], ["O", "6c", 0, 0, 0.2395], ["O", "18h", 0.1511, 0.8489, 0.0938]], "relaxed_in": "r²SCAN+U (U = 2.4 eV on Ni and 1 eV on Cr)", "before_relaxation": {"source": "a calculated one from the Materials Project", "space_group": "R-3m", "cell": {"a": 5.792, "c": 13.977}, "sites": [["Li", "6c", 0, 0, 0.3726], ["Ni", "3a", 0, 0, 0], ["Cr", "9d", 0.5, 0, 0.5], ["O", "6c", 0, 0, 0.237], ["O", "18h", 0.149, 0.851, 0.0861]]}}, "notes_on_the_results": {"notes": ["The states at the Fermi level are averaged over about 0.1 eV. Its bands overlap so little that this average may be what gives it most of them, so they and the Sommerfeld coefficient are only rough.", "Through its 4 O, Li shares corners with 3 Ni and 9 Cr. Through its 6 O, Ni shares edges with 6 Cr, and corners with 6 Li. Through its 6 O, Cr shares edges with 2 Ni and 4 Cr, and corners with 6 Li.", "Another structure of this formula, one from the Materials Project in space group P6_3mc, lies 16 meV per atom above the crystal.", "The gap depends on the magnetic order: on the k-points of the final runs in r²SCAN+U, an order with opposed spins at +16.1 meV per Ni or Cr atom has a gap of about 0.4 eV, where the given order has none.", "Occupations of the d shells' natural orbitals, out of 1 for each spin, with U = 1 eV on Cr and 2.4 eV on Ni: Ni, majority 1.00 × 3, 0.94 × 2 and minority 1.00, 0.99 × 2, 0.19 × 2; Cr, majority 0.98 × 2, 0.44, 0.43, 0.36 and minority 0.32, 0.31, 0.15, 0.12 × 2.", "The electrons with a U may settle in several states, and this is the lowest that a search found in this cell.", "Any gap is under 0.05 eV, as the valence and conduction bands touch or nearly do.", "The crystal comes out as a metal with its U, which suits insulators: a U favours moments, and an order of charges or orbitals that would open a gap can be missed."]}, "run_times": {"relaxation_and_ground_state": ["The learned potential PET-OMat, first guess at the structure, which DFT may not use (14 atoms): 7 s on 4 vCPUs (AMD EPYC).", "r²SCAN+U single point, 22 runs: from 13 s (14 atoms, 50 k-points, spin-polarised, light settings) to 44 s (14 atoms, 5×5×5 k-mesh, spin-polarised, light settings) on 4 vCPUs (Intel Xeon), summing to 9.0 min.", "r²SCAN+U single point, 8 runs (spin-polarised): from 7 s (14 atoms, 784 k-points) to 87 s (28 atoms, 392 k-points) on 16 vCPUs, summing to 3.4 min.", "r²SCAN+U search for the lowest filling of the orbitals, 2 runs (14 atoms, 16 k-points, spin-polarised, light settings): 11 to 75 s each on 4 vCPUs (Intel Xeon).", "r²SCAN+U relaxation, 3 runs (spin-polarised): from 6 s (14 atoms, 5×5×5 k-mesh, 7 steps) to 76 s (28 atoms, 64 k-points, 7 steps) on 16 vCPUs, summing to 1.7 min.", "r²SCAN+U single point with band energies, 4 runs (14 atoms, 784 k-points, spin-polarised): from 8 s (bands at 43 k-points) to 52 s (bands at 582 k-points) on 16 vCPUs, summing to 97 s.", "Together these used 2.5 vCPU-hours."]}}